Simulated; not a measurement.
{"formula": "MnSn2SbO8", "space_group": "Cmmm", "property": "Mössbauer parameters", "of": {"nucleus": "121Sb"}, "method": {"name": "r²SCAN", "program": "dft", "known_error": "In our tests its isomer shifts missed 16 measured ones by 0.5 mm/s on average, and its quadrupole couplings missed 83 measured ones of various elements, three of them Sb's, by 10% in the median."}, "notes": ["The parameters are for atoms at rest. Velocities are for the γ ray of 37.13 keV. They are calculated without the U, on the structure and in the magnetic order that r²SCAN+U gave. The coupling is eQVzz, for the ground level's tabulated quadrupole moment Q of −543 mb (Stone, IAEA, INDC(NDS)-0833, 2021).", "The hyperfine field rests on the calculated magnetic order, leaves out its orbital and dipolar parts, and isn't given as a value. At Sb in Pd₂MnSb it was 15% too large (Phys. Rev. C 13, OSTI 7362589).", "The isomer shift is against InSb, from the density at the nucleus by a straight line that is fitted to the measured shifts of 16 sites. In our tests that line put InSb itself at +0.47 mm/s, and not at zero. How well it ranks similar crystals hasn't been tested.", "Spin–orbit coupling is left out, which can move the gradients at and beside Sn and Sb. In our tests it moved some heavy elements' by next to nothing, and Bi's in Bi₂Se₃ by over half.", "The gradients are those of the magnetic state, whose order, uneven filling of the orbitals or slight distortion can give a site a gradient or an asymmetry that the structure's symmetry forbids.", "The remaining notes are on the crystal's structure and ground state.", "In our tests on oxides, the gap in r²SCAN with a U missed measured ones by 0.5 eV on average, and was about as often too wide as too narrow.", "r²SCAN+U can choose the wrong magnetic order, or give one to a crystal that really has none."], "caution": "The crystal's structure or ground state is in some doubt; see the notes after the results.", "structure": {"cell": {"a": 6.518, "b": 6.628, "c": 6.387}, "sites": [["Mn", "2a", 0, 0, 0], ["Sn", "4l", 0, 0.5, 0.2464], ["Sb", "2d", 0, 0, 0.5], ["O", "4g", 0.2959, 0, 0], ["O", "4h", 0.3023, 0, 0.5], ["O", "8n", 0, 0.1915, 0.2607]], "relaxed_in": "r²SCAN+U (U = 1.7 eV on Mn)", "starting_structure": "a calculated one from the Alexandria database"}, "values": {"sites": {"Sb": {"isomer_shift_mm_per_s": 8.48, "quadrupole_coupling_mm_per_s": 1.34, "Vzz_1e21_V_per_m2": -3.05, "asymmetry": 0.09, "Vzz_axis": "along c", "contact_hyperfine_field_T": null}}}, "ground_state": {"method": "r²SCAN+U", "program": "dft", "energy_above_hull_meV_per_atom": 18, "magnetic_order": "antiferromagnetic"}, "notes_on_the_results": {"notes": ["At Sb the calculation gives a contact hyperfine field of zero.", "By Löwdin's projections, Sb's valence shell holds 0.97 s and 1.75 p electrons, of which the p orbital along the axis of Vzz holds 0.58 electrons, and the two across it 0.58 each on average. These counts move charge from anions to cations, so they compare only between sites with like neighbours, and to about 0.03 electron. In our tests an imbalance of under 0.2 electron followed the gradient poorly. In a few test crystals an s electron was worth about −19 mm/s of shift, and a p electron +1.", "The remaining notes are on the crystal's structure and ground state.", "The electrons with a U may settle in several states, and this is the lowest that a search found in this cell."]}, "run_times": {"this_property": ["r²SCAN single point (24 atoms, 32 k-points, spin-polarised): 50 s on 4 vCPUs (AMD EPYC).", "r²SCAN single point, 2 runs (24 atoms, 128 k-points, spin-polarised): 34 to 54 s each on 16 vCPUs (AMD EPYC).", "r²SCAN single point with electric field gradients (24 atoms, 128 k-points, spin-polarised): 29 s on 16 vCPUs (AMD EPYC).", "Together these used 35 vCPU-minutes."]}}